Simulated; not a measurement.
{"formula": "CuMg31O32", "space_group": "Pm-3m", "property": "band gap", "method": {"name": "HSE06, without phonons or spin–orbit coupling", "program": "dft", "known_error": "In our tests on nine magnetic oxides of copper, HSE06's gap was always wider than the measured one, by 1.4 eV on average."}, "notes": ["Whether the gap is direct is left open, since the calculated cell is nearly 32 copies of a smaller one, whose bands it folds together.", "Excitations within a partly filled d shell can absorb light far below this gap.", "The remaining notes are on the crystal's structure and ground state.", "r²SCAN can choose the wrong magnetic order, or give one to a crystal that really has none."], "caution": "The crystal's structure or ground state is in some doubt; see the notes after the results.", "structure": {"cell": {"a": 8.411}, "sites": [["Cu", "1a", 0, 0, 0], ["Mg", "1b", 0.5, 0.5, 0.5], ["Mg", "3c", 0, 0.5, 0.5], ["Mg", "3d", 0.5, 0, 0], ["Mg", "12i", 0, 0.2495, 0.2495], ["Mg", "12j", 0.5, 0.2499, 0.2499], ["O", "6e", 0.2522, 0, 0], ["O", "6f", 0.25, 0.5, 0.5], ["O", "8g", 0.2497, 0.2497, 0.2497], ["O", "12h", 0.2499, 0.5, 0]], "relaxed_in": "r²SCAN", "starting_structure": "a guess, made by putting other elements into another crystal's structure, and relaxing or resizing it with learned potentials"}, "values": {"band_gap_eV": 3.35, "gap_type": null, "least_direct_gap_eV": null, "sizes_of_the_largest_moments_within_atomic_spheres_μB": {"Cu": 0.77}}, "ground_state": {"method": "r²SCAN", "program": "dft", "energy_above_hull_meV_per_atom": 9, "band_gap_eV": 0.77, "magnetic_order": "ferromagnetic", "kind_of_order_is_decided_in_this_method": false}, "notes_on_the_results": {"notes": ["The remaining notes are on the crystal's structure and ground state.", "The magnetic order is undecided, since the lowest states are too close to rank with confidence. The spins lie 8.4 Å or more apart and hardly couple, so they would be paramagnetic at all but the lowest temperatures.", "A distortion to a lower symmetry strains the crystal by up to 0.4% and shifts atoms by up to 0.08 Å, which is averaged out in the structure that is given."]}, "run_times": {"this_property": ["HSE06 single point with band energies (64 atoms, 8 k-points, bands at 2 k-points, spin-polarised): 72 s on 32 vCPUs (AMD EPYC)."]}}